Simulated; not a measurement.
{"series": "B in place of the X (X is the site's own atom), at the dangling bond that H111 leaves in a stack of SiO₂ on Si(001) (model 3), and in stacks of the same bonding, by the channel's share of Ge", "what_changes": "the channel's share of Ge", "about": "These values are gathered from the members' own records, and the series may have further members that aren't given here. A pair of members is compared in the methods that have both. The methods disagree on it if two put it in opposite orders, each by more than any stated margin, and it's otherwise too close to tell if one is within that margin. Signs are counted likewise. A percentage is null where the mean size is within the margin. Agreement between methods doesn't show that they're right.", "quantities": [{"quantity": "the energy that passivation takes up, in eV, with atoms exchanged with their elements and the Fermi level at mid-gap in the material that each member names", "methods_and_checks": [{"for": ["25%: a dangling bond on Si, backed by two Si and one O, with Si₀.₇₅Ge₀.₂₅"], "about": "Plane-wave PAW DFT, with waves that fade out about a cutoff of 510 eV and end at 561, the one k-point (¼, ¼, ¼) and 0.01 eV of Gaussian smearing. The meta-GGA r²SCAN and the screened hybrid HSE06 each relaxed all the atoms, at a fixed lattice. The learned potential PET-MAD proposed the forms. Each defect is in its lowest held charge, and a group such as OH is whole unless a note says otherwise. A layer's band edges are calculated apart, in the same functional on a k-mesh, and lined up by the potential at its inner atoms. They are the bulk material's, and lack a thin layer's confinement, though a monolayer's are those of the lone sheet. A crystal's have r²SCAN's shift from spin–orbit coupling, which nothing else has, and a glass's lie in the tails of its bands. Against 10 measured activation energies of H₂'s reaction with dangling bonds and of the H's loss, with zero-point terms, HSE06 was 0.35 eV off on average (16% of their size). That missed our marks, but beat predicting no change between like cases. The others' mean misses were: HISS 0.36 eV (17%), r²SCAN 0.39 eV (18%). At the Si and Ge of a channel, its barriers counted from H₂ in the gas were on average 0.33 eV too low (21%), and its energies to free an H atom 0.48 eV too high (18%). Some of the measured barriers count from H₂ dissolved in the oxide, which could move that first error by 0.1 eV (6%) either way. Those are all in Si, SiGe, SiC or SiO₂, and no other material's, passivant's or step's energy was checked. r²SCAN's anharmonic X–H stretches were on average 2.6% from 12 measured ones, some of them on free surfaces. That failed our check, as it did no better between like cases than predicting no change. Against 10 measured levels of dangling bonds at Si and SiC under SiO₂, HSE06 was 0.58 eV off on average (28% of the gap). That failed our check, as it did no better between like cases than predicting no change. On Si its +1/0 levels were on average 0.31 eV too low (28%), and its 0/−1 levels 0.13 eV too high (12%). On SiC those of a C adatom over a second-layer C, which may not be the measured centre, were 2.01 eV too high (62%). Against 46 measured levels of main-group defects in bulk crystals, placed in the middle of such stacks' channels, HSE06 gave a value for 43, and was 0.13 eV off on average (7% of the gap). That missed our marks, but beat predicting no change between like cases. Against 24 measured levels of transition metals placed likewise, HSE06 was 0.18 eV off on average (13% of the gap). That passed our check. Against 9 measured levels in insulators, which are less surely assigned, HSE06 gave a value for 7, and was 0.54 eV off on average (8% of the insulator's calculated gap), mostly too low. That missed our marks, but beat predicting no change between like cases. Against 36 measured valence offsets at insulators, HSE06 was 0.73 eV off on average (36% of their size), mostly too low. That missed our marks, but beat predicting no change between like cases. HSE06's isotropic hyperfine couplings were a median of 22% from 9 measured ones. That missed our marks, but beat predicting no change between like cases. On SiO₂ on strained Si₀.₇₅Ge₀.₂₅(001): The disorder of so small a cell leaves a built-in field of about 0.5 V/nm in the film, in HSE06, which shifts its levels with depth. The alloy's order has two planes of pure Si and two of half Ge in turn, which a trend with depth will follow. The three planes beside interface 2 have no Ge."}, {"for": ["50%: a dangling bond on Si, backed by one Ge, one O and one Si, with Si₀.₅Ge₀.₅"], "about": "Plane-wave PAW DFT, with waves that fade out about a cutoff of 510 eV and end at 561, the one k-point (¼, ¼, ¼) and 0.01 eV of Gaussian smearing. The meta-GGA r²SCAN and the screened hybrid HSE06 each relaxed all the atoms, at a fixed lattice. The learned potential PET-MAD proposed the forms. Each defect is in its lowest held charge, and a group such as OH is whole unless a note says otherwise. A layer's band edges are calculated apart, in the same functional on a k-mesh, and lined up by the potential at its inner atoms. They are the bulk material's, and lack a thin layer's confinement, though a monolayer's are those of the lone sheet. A crystal's have r²SCAN's shift from spin–orbit coupling, which nothing else has, and a glass's lie in the tails of its bands. Against 10 measured activation energies of H₂'s reaction with dangling bonds and of the H's loss, with zero-point terms, HSE06 was 0.35 eV off on average (16% of their size). That missed our marks, but beat predicting no change between like cases. The others' mean misses were: HISS 0.36 eV (17%), r²SCAN 0.39 eV (18%). At the Si and Ge of a channel, its barriers counted from H₂ in the gas were on average 0.33 eV too low (21%), and its energies to free an H atom 0.48 eV too high (18%). Some of the measured barriers count from H₂ dissolved in the oxide, which could move that first error by 0.1 eV (6%) either way. Those are all in Si, SiGe, SiC or SiO₂, and no other material's, passivant's or step's energy was checked. r²SCAN's anharmonic X–H stretches were on average 2.6% from 12 measured ones, some of them on free surfaces. That failed our check, as it did no better between like cases than predicting no change. Against 10 measured levels of dangling bonds at Si and SiC under SiO₂, HSE06 was 0.58 eV off on average (28% of the gap). That failed our check, as it did no better between like cases than predicting no change. On Si its +1/0 levels were on average 0.31 eV too low (28%), and its 0/−1 levels 0.13 eV too high (12%). On SiC those of a C adatom over a second-layer C, which may not be the measured centre, were 2.01 eV too high (62%). Against 46 measured levels of main-group defects in bulk crystals, placed in the middle of such stacks' channels, HSE06 gave a value for 43, and was 0.13 eV off on average (7% of the gap). That missed our marks, but beat predicting no change between like cases. Against 24 measured levels of transition metals placed likewise, HSE06 was 0.18 eV off on average (13% of the gap). That passed our check. Against 9 measured levels in insulators, which are less surely assigned, HSE06 gave a value for 7, and was 0.54 eV off on average (8% of the insulator's calculated gap), mostly too low. That missed our marks, but beat predicting no change between like cases. Against 36 measured valence offsets at insulators, HSE06 was 0.73 eV off on average (36% of their size), mostly too low. That missed our marks, but beat predicting no change between like cases. HSE06's isotropic hyperfine couplings were a median of 22% from 9 measured ones. That missed our marks, but beat predicting no change between like cases. For SiO₂ on strained Si₀.₅Ge₀.₅(001), the HSE06 barrier for electrons from Si₀.₅Ge₀.₅ into amorphous SiO₂, as a mean over its interfaces, is 0.70 eV (23%) under one laboratory's measurement. On SiO₂ on strained Si₀.₅Ge₀.₅(001): The disorder of so small a cell leaves a built-in field of about 0.5 V/nm in the film, in HSE06, which shifts its levels with depth."}], "members": [{"member": "25%: a dangling bond on Si, backed by two Si and one O, with Si₀.₇₅Ge₀.₂₅", "HSE06": -0.49, "HISS": -0.4, "r²SCAN": -0.44}, {"member": "50%: a dangling bond on Si, backed by one Ge, one O and one Si, with Si₀.₅Ge₀.₅", "HSE06": -0.53, "HISS": -0.44, "r²SCAN": -0.47}], "agreement": {"margin": 0.05, "all methods": {"on_each_member's_sign": {"agree": 2, "disagree": 0}, "on_each_pair's_order": {"agree": 0, "disagree": 0, "too_close_to_tell": 1}}, "HISS against HSE06": {"on_each_member's_sign": {"agree": 2, "disagree": 0}, "on_each_pair's_order": {"agree": 0, "disagree": 0, "too_close_to_tell": 1}, "mean_difference": 0.09, "mean_absolute_difference_as_percent_of_the_mean_size": 17.6, "mean_absolute_difference_in_changes_between_members_as_percent_of_their_mean_size": null}, "r²SCAN against HSE06": {"on_each_member's_sign": {"agree": 2, "disagree": 0}, "on_each_pair's_order": {"agree": 0, "disagree": 0, "too_close_to_tell": 1}, "mean_difference": 0.055, "mean_absolute_difference_as_percent_of_the_mean_size": 10.8, "mean_absolute_difference_in_changes_between_members_as_percent_of_their_mean_size": null}}}]}